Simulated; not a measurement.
{"formula": "Na3B6O10Br", "space_group": "Pnma", "property": "elastic stiffness", "method": {"name": "r²SCAN, from the stresses under strains of about 1% with the atoms relaxed, at 0 K", "program": "dft", "known_error": "In our tests of r²SCAN on semiconductors and insulators without moments, the bulk modulus was typically 6% from the measured one (167 crystals), and the shear modulus 4%, mostly too high (57)."}, "notes": ["The constants are the independent ones, in Voigt's notation, with x along a and y in the plane of a and b.", "The first three moduli are a polycrystal's, as Hill's means of Reuss's and Voigt's bounds, and they give the sound speeds and the Debye temperature. The hydrostatic bulk modulus is a single crystal's, in the limit of zero pressure. The minimum conductivity is Cahill's estimate of what vibrations alone would carry in the same solid fully disordered, at high temperature, and isn't the crystal's.", "An elastically stable crystal can still have unstable vibrations.", "The remaining notes are on the crystal's structure and ground state.", "The gap in r²SCAN is typically 20 to 30% too narrow, by our tests."], "caution": "The crystal's structure or ground state is in some doubt; see the notes after the results.", "structure": {"cell": {"a": 12.805, "b": 9.895, "c": 7.492}, "sites": [["Na", "4a", 0, 0, 0], ["Na", "4b", 0, 0, 0.5], ["Na", "4c", 0.1918, 0.25, 0.0957], ["B", "4c", 0.0064, 0.25, 0.7554], ["B", "4c", 0.182, 0.25, 0.619], ["B", "8d", 0.1607, 0.6186, 0.2491], ["B", "8d", 0.2274, 0.0188, 0.5167], ["O", "4c", 0.1124, 0.25, 0.774], ["O", "4c", 0.2942, 0.25, 0.6817], ["O", "8d", 0.0464, 0.6298, 0.253], ["O", "8d", 0.1646, 0.1296, 0.5108], ["O", "8d", 0.1858, 0.5112, 0.1238], ["O", "8d", 0.2034, 0.5956, 0.4246], ["Br", "4c", 0.4619, 0.25, 0.2894]], "relaxed_in": "r²SCAN", "starting_structure": "a calculated one from the Materials Project"}, "values": {"bulk_modulus_GPa": 46.0, "shear_modulus_GPa": 32.8, "young_modulus_GPa": 79.6, "poisson_ratio": 0.21, "elastically_stable": true, "elastic_constants_GPa": {"C11": 135, "C12": 14.2, "C13": 11.2, "C22": 119, "C23": 46.5, "C33": 52.5, "C44": 34.2, "C55": 34.3, "C66": 35.2}, "density_g_per_cm3": 2.62, "hydrostatic_bulk_modulus_GPa": 42.0, "bulk_modulus_bounds_GPa": [42.0, 50.0], "shear_modulus_bounds_GPa": [29.3, 36.4], "universal_anisotropy_index": 1.4, "bulk_over_shear_modulus": 1.4, "young_moduli_along_x_y_z_GPa": [132, 77.5, 34.1], "linear_compressibilities_along_x_y_z_per_TPa": [5.89, 1.15, 16.8], "longitudinal_sound_speed_km_per_s": 5.86, "transverse_sound_speed_km_per_s": 3.54, "mean_sound_speed_km_per_s": 3.92, "debye_temperature_K": 511, "minimum_lattice_thermal_conductivity_W_per_m_K": 1.4}, "ground_state": {"method": "r²SCAN", "program": "dft", "energy_above_hull_meV_per_atom": 0, "magnetic_order": "none"}, "notes_on_the_results": {"notes": ["The remaining notes are on the crystal's structure and ground state.", "The crystal's relaxation moved far from the starting structure."]}, "run_times": {"this_property": ["r²SCAN relaxation in a fixed cell for the elastic constants, 7 runs (80 atoms, 24 k-points): from 47 s (3 steps) to 91 s (7 steps) on 16 vCPUs, summing to 8.1 min."]}}